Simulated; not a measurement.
{"formula": "Mn2Fe21B6", "space_group": "Fm-3m", "property": "Raman spectrum", "method": {"name": "harmonic modes at Γ, from force constants by displacements in r²SCAN", "program": "The DFT code, with our own scripts for the modes and their symmetries", "known_error": "In our tests on 8 metals, half of 23 measured Raman lines were met within 2.1%, but three were 13 to 15% off."}, "notes": ["Only a few kinds of bond are examined in naming a mode's motion, so it may also stretch others.", "The lines' areas aren't calculated.", "Scattering by magnons is left out.", "The k-points can move a metal's low modes far: in our tests a denser mesh raised one by half in one metal, and made a large imaginary one real in another.", "The remaining notes are on the crystal's structure and ground state.", "r²SCAN puts the magnetic metals Cr, Fe and Co too low in energy beside many of their compounds, so one that has been made can seem unstable, most of all where that element is among its competing phases.", "r²SCAN can give a metal moments that are too large, or that the real one lacks, and can choose the wrong order."], "caution": "Some of these results are doubtful; see the notes after them.", "values": {"lines_allowed_by_symmetry": 13, "strongest_line_cm-1": null, "strongest_line_percent_of_area": null, "strongest_line_efficiency_1e-9_per_cm_per_sr": null, "total_efficiency_1e-9_per_cm_per_sr": null, "lines": [{"frequency_cm-1": 138, "symmetry": "T2g", "kinetic_energy_and_motion": "Mn 62%, Fe 38%"}, {"frequency_cm-1": 190, "symmetry": "Eg", "kinetic_energy_and_motion": "Fe 86%"}, {"frequency_cm-1": 191, "symmetry": "T2g", "kinetic_energy_and_motion": "Fe 89%"}, {"frequency_cm-1": 233, "symmetry": "T2g", "kinetic_energy_and_motion": "Fe 75%, Mn 24%"}, {"frequency_cm-1": 253, "symmetry": "A1g", "kinetic_energy_and_motion": "Fe 94%"}, {"frequency_cm-1": 255, "symmetry": "Eg", "kinetic_energy_and_motion": "Fe 97%"}, {"frequency_cm-1": 260, "symmetry": "T2g", "kinetic_energy_and_motion": "Fe 93%"}, {"frequency_cm-1": 280, "symmetry": "T2g", "kinetic_energy_and_motion": "Fe 99%"}, {"frequency_cm-1": 303, "symmetry": "A1g", "kinetic_energy_and_motion": "Fe 100%"}, {"frequency_cm-1": 308, "symmetry": "Eg", "kinetic_energy_and_motion": "Fe 100%"}, {"frequency_cm-1": 477, "symmetry": "A1g", "kinetic_energy_and_motion": "B 93%; stretches Fe–B"}, {"frequency_cm-1": 513, "symmetry": "Eg", "kinetic_energy_and_motion": "B 83%, Fe 17%; stretches Fe–B"}, {"frequency_cm-1": 570, "symmetry": "T2g", "kinetic_energy_and_motion": "B 95%; stretches Fe–B"}], "optical_modes_by_where_symmetry_allows_them": {"Raman": "3A1g + 4Eg + 6T2g", "infrared": "8T1u", "neither Raman nor infrared": "A2g + 2A2u + 2Eu + 4T1g + 4T2u"}}, "structure": {"cell": {"a": 10.677}, "sites": [["Mn", "8c", 0.25, 0.25, 0.25], ["Fe", "4a", 0, 0, 0], ["Fe", "32f", 0.3841, 0.3841, 0.3841], ["Fe", "48h", 0, 0.1715, 0.1715], ["B", "24e", 0.2755, 0, 0]], "relaxed_in": "r²SCAN", "starting_structure": "a calculated one from the Alexandria database"}, "ground_state": {"method": "r²SCAN", "program": "dft", "energy_above_hull_meV_per_atom": 52, "magnetic_order": "ferrimagnetic", "kind_of_order_is_decided_in_this_method": false}, "notes_on_the_results": {"notes": ["In r²SCAN the crystal has no gap, so any laser would be in resonance.", "A separate calculation of its harmonic spectrum, by frozen waves, found no imaginary mode at its own wavevectors.", "The remaining notes are on the crystal's structure and ground state.", "The magnetic order is undecided, since the lowest states are too close to rank with confidence."]}, "run_times": {"this_property": ["r²SCAN finite-difference Γ-point phonons with their ground state (29 atoms, 7×7×7 k-mesh, spin-polarised): 50 min on 16 vCPUs (Intel Xeon)."]}}